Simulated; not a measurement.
{"formula": "Zn2MnPN4", "space_group": "I-42m", "property": "dielectric response", "method": {"name": "PBEsol+U (U = 3.9 eV on Mn) perturbation theory, at 0 K", "program": "dft", "known_error": "In our tests of PBEsol on magnetic insulators, nearly all with a U, the electronic permittivity was typically 17% above the measured one (17 crystals, whose mean errors ran from 5 to 40%), and the static one typically 15% off, mostly too high, and at worst by about 43% (19, many measured at room temperature)."}, "notes": ["The remaining notes are on the crystal's structure and ground state.", "r²SCAN can choose the wrong magnetic order, or give one to a crystal that really has none."], "caution": "The crystal's structure or ground state is in some doubt; see the notes after the results.", "values": {"static_permittivity": null, "electronic_permittivity": null, "ionic_permittivity": null, "refractive_index": null, "principal_refractive_indices": null, "birefringence": null, "reflectance_below_the_gap": null, "electronic_polarisability_Å3_per_formula_unit": null, "static_permittivity_tensor": null, "electronic_permittivity_tensor": null, "born_charges_e": null, "infrared_active_frequencies_cm-1": null, "permittivity_that_each_adds": null, "other_optical_frequencies_cm-1": null, "highest_polar_longitudinal_frequency_cm-1": null}, "structure": {"cell": {"a": 4.476, "c": 8.535}, "sites": [["Zn", "4d", 0, 0.5, 0.25], ["Mn", "2a", 0, 0, 0], ["P", "2b", 0, 0, 0.5], ["N", "8i", 0.2177, 0.2177, 0.3933]], "relaxed_in": "r²SCAN", "starting_structure": "a calculated one from the Alexandria database"}, "ground_state": {"method": "r²SCAN", "program": "dft", "energy_above_hull_meV_per_atom": 52, "magnetic_order": "antiferromagnetic"}, "notes_on_the_results": {"notes": ["No permittivity is given. In r²SCAN the gap is under 0.3 eV, so the crystal was relaxed again in PBEsol+U, with a U of 3.9 eV on Mn. These results are for that crystal, and the structure that is given is the one from which it began. The new cell is 0.7% larger. In PBEsol+U the crystal has no gap, so it screens a steady field completely.", "The remaining notes are on the crystal's structure and ground state.", "Calculated moments can open a gap as narrow as this crystal's in one that is really a metal, as r²SCAN's do in TaSe₂, though a real gap may also be wider."]}, "run_times": {"this_property": ["r²SCAN+U single point, 4 runs (16 atoms, spin-polarised): from 15 s (36 k-points, light settings) to 37 s (60 k-points) on 4 vCPUs (Intel Xeon), summing to 96 s.", "r²SCAN+U single point (16 atoms, 480 k-points, spin-polarised): 40 s on 16 vCPUs (Intel Xeon).", "r²SCAN+U search for the lowest filling of the orbitals, 2 runs (16 atoms, 3×3×3 k-mesh, spin-polarised, light settings): 25 to 27 s each on 4 vCPUs (Intel Xeon).", "r²SCAN+U relaxation (16 atoms, 216 k-points, spin-polarised, 5 steps): 46 s on 16 vCPUs (Intel Xeon).", "PBEsol+U single point, 4 runs (16 atoms, spin-polarised): from 10 s (32 k-points, light settings) to 26 s (60 k-points) on 4 vCPUs (Intel Xeon), summing to 64 s.", "PBEsol+U single point (16 atoms, 480 k-points, spin-polarised): 8 s on 16 vCPUs (AMD EPYC).", "PBEsol+U search for the lowest filling of the orbitals, 2 runs (16 atoms, 3×3×3 k-mesh, spin-polarised, light settings): 15 to 20 s each on 4 vCPUs (Intel Xeon).", "PBEsol+U relaxation (16 atoms, 216 k-points, spin-polarised, 5 steps): 23 s on 16 vCPUs (Intel Xeon).", "PBEsol+U single point with band energies, 4 runs (16 atoms, 480 k-points, spin-polarised): from 18 s (bands at 19 k-points) to 85 s (bands at 682 k-points) on 16 vCPUs (Intel Xeon), summing to 2.9 min.", "Together these used 94 vCPU-minutes."]}}